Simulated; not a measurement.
{"formula": "Rh2(SeO3)3", "space_group": "P6_3/m", "property": "electric field gradients and quadrupole couplings", "method": {"name": "r²SCAN", "program": "dft", "known_error": "In our tests on 74 crystals, 83 quadrupole couplings of various elements lay typically 10% from the measured ones, and within 25% four times in five, though small ones can be far off."}, "notes": ["The gradients are for atoms at rest. Vzz is the tensor's principal value of largest size. A coupling is the size of eQVzz/h, for the isotope's tabulated quadrupole moment Q (Stone, IAEA, INDC(NDS)-0833, 2021). A site's number counts its element's sites in the structure's order.", "The remaining notes are on the crystal's structure and ground state.", "In our tests on compounds of Rh, Ir, Pd, Pt or Au with oxygen or a halogen, the gap in r²SCAN was typically 30 to 50% narrower than HSE06's, which may itself be too wide."], "structure": {"cell": {"a": 7.854, "c": 7.482}, "sites": [["Rh", "4f", "1/3", "2/3", 0.0632], ["Se", "6h", 0.3135, 0.0411, 0.25], ["O", "6h", 0.11, 0.5366, 0.25], ["O", "12i", 0.1823, 0.7701, 0.569]], "relaxed_in": "r²SCAN", "starting_structure": "a calculated one from the Open Quantum Materials Database"}, "values": {"sites": {"Rh": {"Vzz_1e21_V_per_m2": 0.71, "asymmetry": 0.0}, "Se": {"Vzz_1e21_V_per_m2": -35.8, "asymmetry": 0.07}, "O1": {"Vzz_1e21_V_per_m2": 11.5, "asymmetry": 0.71, "Vzz_axis": "at right angles to c", "isotope": "17O", "quadrupole_coupling_size_MHz": 7.14, "highest_NQR_line_MHz": 1.98}, "O2": {"Vzz_1e21_V_per_m2": 15.5, "asymmetry": 0.43, "Vzz_axis": "towards a neighbouring Se", "isotope": "17O", "quadrupole_coupling_size_MHz": 9.57, "highest_NQR_line_MHz": 2.78}}}, "ground_state": {"method": "r²SCAN", "program": "dft", "energy_above_hull_meV_per_atom": 13, "magnetic_order": "none"}, "notes_on_the_results": {"notes": ["By Löwdin's projections, O1's p orbital along the axis of Vzz holds 1.41 electrons, and the two across it 1.72 each on average; O2's p orbital along the axis of Vzz holds 1.38 electrons, and the two across it 1.78 each on average. These counts move charge from anions to cations, so they compare only between sites with like neighbours, and to about 0.03 electron. In our tests such counts followed large changes of a gradient, but not always those of about 10%."]}, "run_times": {"this_property": ["r²SCAN single point with electric field gradients (28 atoms, 5×5×5 k-mesh): 8 s on 16 vCPUs (AMD EPYC).", "r²SCAN single point (28 atoms, 5×5×5 k-mesh): 11 s on 16 vCPUs (AMD EPYC).", "Together these used 5.1 vCPU-minutes."]}}